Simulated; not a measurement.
{"formula": "MnFeNiAl", "space_group": "F-43m", "property": "orbital make-up of the electronic states", "method": {"name": "r²SCAN, with Löwdin's projections of the states", "program": "our DFT code", "known_error": "In our tests on 61 crystals, our DFT code and VASP agreed within 0.05 eV on a centre and 1 point on a share nine times in ten, but another choice of orbitals often changes a share by 10 to 60% of itself, and typically moves a centre by 0.1 eV, or by 0.3 for an early metal's d and 0.7 for a metal's p."}, "notes": ["Our DFT code projects the states on free atoms' orbitals, made orthogonal by Löwdin's method, and our own script averages over energy, so counts and shares are approximate.", "A shell's centre is the mean energy of the middle 80% of its filled states, over all its element's atoms, and its marks are the means around their 10% and 90% points. Its count includes its share of the bonds, so a formally empty shell has one too.", "Energies are from the Fermi level, and states are counted down to −12 eV, or −17 for Al 3p. A shell may have gaps between its marks, so its centre is a mean and needn't be a level. Weight in a distant band can pull a mark far out, and the centre too.", "Densities of states are of both spins, and are converged to about 5%, except beside narrow peaks and in dips. Those at the Fermi level are averaged over about 0.1 eV, so beside a steep edge they take in its tail.", "The rest of the states lies in shells that aren't named, such as most elements' outer s, or in no orbital, as between the atoms. Most metals' empty p shells aren't projected on, so their neighbours' counts and shares take in part of that weight.", "The remaining notes are on the crystal's structure and ground state.", "r²SCAN puts the magnetic metals Cr, Fe and Co too low in energy beside many of their compounds, so one that has been made can seem unstable, most of all where that element is among its competing phases.", "r²SCAN can give a metal moments that are too large, or that the real one lacks, and can choose the wrong order."], "caution": "The crystal's structure or ground state is in some doubt; see the notes after the results.", "values": {"filled_shells": {"Mn 3d": {"electrons_per_atom": 5.7, "centre_eV": -2.53, "lower_mark_eV": -4.5, "upper_mark_eV": -0.8}, "Fe 3d": {"electrons_per_atom": 7.0, "centre_eV": -1.73, "lower_mark_eV": -4.0, "upper_mark_eV": -0.4}, "Ni 3d": {"electrons_per_atom": 8.8, "centre_eV": -2.37, "lower_mark_eV": -3.9, "upper_mark_eV": -1.1}, "Al 3p": {"electrons_per_atom": 2.7, "centre_eV": -3.6, "lower_mark_eV": -6.4, "upper_mark_eV": -1.0}}, "states_at_the_fermi_level_per_eV_per_atom": 0.47, "mean_states_per_eV_per_atom_in_ranges_from_the_fermi_level": {"−1.5 to 0 eV": 1.34, "−0.3 to 0 eV": 0.53, "0 to 0.3 eV": 0.52, "0 to 1.5 eV": 0.49}, "shares_at_the_fermi_level_percent": {"Fe 3d": 47, "Mn 3d": 23, "Ni 3d": 13, "Al 3p": 9, "the rest": 8}, "states_at_the_fermi_level_per_eV_per_atom_of_its_element": {"Mn 3d": 0.43, "Fe 3d": 0.88, "Ni 3d": 0.24, "Al 3p": 0.17}}, "structure": {"cell": {"a": 5.734}, "sites": [["Mn", "4a", 0, 0, 0], ["Fe", "4c", 0.25, 0.25, 0.25], ["Ni", "4d", 0.75, 0.75, 0.75], ["Al", "4b", 0.5, 0.5, 0.5]], "relaxed_in": "r²SCAN", "starting_structure": "a calculated one from the Open Quantum Materials Database"}, "ground_state": {"method": "r²SCAN", "program": "our DFT code", "energy_above_hull_meV_per_atom": 86, "magnetic_order": "ferrimagnetic"}, "notes_on_the_results": {"notes": ["Within 1.5 eV of the Fermi level the density of states, per eV and atom and averaged over about 0.1 eV, is highest (2.36) at −1.45 eV. It stays above half of that from −2.23 to −1.07 eV, which reaches beyond those 1.5 eV. Within 1.5 eV of the Fermi level it is lowest (0.39) at +0.75 eV.", "The remaining notes are on the crystal's structure and ground state.", "In its magnetic order, a distortion shifts atoms by up to 0.04 Å, which is averaged out in the structure that is given."]}, "run_times": {"this_property": ["Our DFT code, r²SCAN single point with density of states, 2 runs (16 atoms, 12×12×12 k-mesh for the density of states, spin-polarised): 56 s (6×6×6 k-mesh) and 2.4 min (10×10×10 k-mesh) on 16 vCPUs (AMD EPYC)."]}}